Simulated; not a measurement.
{"formula": "LiCr2TiSe6", "space_group": "P-3m1", "property": "electric field gradients and quadrupole couplings", "method": {"name": "r²SCAN+rVV10", "program": "dft", "known_error": "In our tests on 74 crystals, none a known magnet or with a U, 83 quadrupole couplings lay typically 10% from the measured ones, but small ones can be far off, and in four salts with nearly degenerate d orbitals Fe's Mössbauer splittings were mostly 1.6 to 3 times too large."}, "notes": ["The gradients are for atoms at rest. Vzz is the tensor's principal value of largest size. A coupling is the size of eQVzz/h, for the isotope's tabulated quadrupole moment Q (Stone, IAEA, INDC(NDS)-0833, 2021). A site's number counts its element's sites in the structure's order.", "The gradients are those of the magnetic state, whose order, uneven filling of the orbitals or slight distortion can give a site a gradient or an asymmetry that the structure's symmetry forbids. Where it makes a site's atoms differ, the largest is given. An NQR line leaves out the hyperfine field of that order, which would split it.", "The remaining notes are on the crystal's structure and ground state.", "Without a U, r²SCAN+rVV10 can turn an insulating sulfide or selenide with moments into a metal, as r²SCAN did GaV₄S₈ in our tests, though most such metals had no gap in HSE06 either.", "r²SCAN+rVV10 can give a metal moments that are too large, or that the real one lacks, and can choose the wrong order."], "caution": "Some of these results are doubtful; see the notes after them.", "values": {"sites": {"Li": {"Vzz_1e21_V_per_m2": -0.02}, "Cr": {"Vzz_1e21_V_per_m2": -0.13, "asymmetry": 0.0, "isotope": "53Cr", "quadrupole_coupling_size_MHz": 0.486, "highest_NQR_line_MHz": 0.243}, "Ti": {"Vzz_1e21_V_per_m2": -1.71, "asymmetry": 0.0, "Vzz_axis": "along c", "isotope": "49Ti", "quadrupole_coupling_size_MHz": 10.2, "highest_NQR_line_MHz": 2.19}, "Se1": {"Vzz_1e21_V_per_m2": -5.19, "asymmetry": 0.0}, "Se2": {"Vzz_1e21_V_per_m2": null}, "Se3": {"Vzz_1e21_V_per_m2": -3.57, "asymmetry": 0.0}}}, "structure": {"cell": {"a": 3.583, "c": 17.958}, "sites": [["Li", "1a", 0, 0, 0], ["Cr", "2c", 0, 0, 0.1786], ["Ti", "1b", 0, 0, 0.5], ["Se", "2d", "1/3", "2/3", 0.0958], ["Se", "2d", "1/3", "2/3", 0.4165], ["Se", "2d", "1/3", "2/3", 0.7448]], "relaxed_in": "r²SCAN+rVV10", "starting_structure": "a calculated one, made by putting other elements into a structure from the Materials Project or the Crystallography Open Database and relaxing it with the learned potential PET-OMat"}, "ground_state": {"method": "r²SCAN+rVV10", "program": "dft", "energy_above_hull_meV_per_atom": 22, "magnetic_order": "antiferromagnetic", "kind_of_order_is_decided_in_this_method": false}, "notes_on_the_results": {"notes": ["In 10²¹ V/m², Vzz comes out as +0.45 (asymmetry 0.00) at Se2. That isn't given as a value, since it changes much with the k-points.", "At Li, Cr, Se1 and Se3, a coarser mesh of k-points may change the gradient by up to a quarter, or by 0.04 × 10²¹ V/m² where it is small.", "At Li the asymmetry comes out as 0.00, and 7Li's coupling and highest NQR line as 0.018 and 0.009 MHz. Only Vzz is given as a value, and it shows only that the gradient is near zero, since in a metal so small a one may be mostly the k-mesh's noise.", "The remaining notes are on the crystal's structure and ground state.", "The crystal's relaxation moved far from the starting structure.", "The magnetic order is undecided, since the lowest states are too close to rank with confidence."]}, "run_times": {"this_property": ["r²SCAN+rVV10 single point with electric field gradients, 2 runs (20 atoms, spin-polarised): 74 s (392 k-points) and 97 s (600 k-points) on 16 vCPUs (Intel Xeon)."]}}